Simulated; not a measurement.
{"formula": "C17H17ClN2O", "space_group": "P-1", "property": "refractive index and optical absorption", "method": {"name": "r²SCAN+rVV10 by independent particles, moved to HSE06's gap, without excitons, local fields, phonons or spin–orbit coupling", "program": "dft", "known_error": "In our tests on three crystals of molecules or rare-gas atoms the refractive index was 6 to 9% too high, partly because their relaxed cells are denser than the measured ones."}, "notes": ["Local fields, which are strong in a molecule or a molecular ion, would lower the index most along its bonds, and can halve the birefringence, though they hardly changed a carbonate's.", "The onsets rest on HSE06's gap, which is too narrow in such crystals, and leave out excitons, which lower a real edge and so take back much of that error, or reverse it. In our two tests, that gap lay 0.3 and 0.4 eV above the measured edge of absorption.", "Coordinates of k are in the reciprocal axes of the conventional cell.", "The remaining notes are on the crystal's structure and ground state.", "In a crystal of molecules, the gap in r²SCAN+rVV10 was typically 35 to 45% narrower than by G₀W₀ in our tests."], "caution": "Some of these results are doubtful; see the notes after them.", "values": {"refractive_index_at_long_wavelengths": 1.77, "electronic_permittivity": 3.15, "refractive_index_at_589_nm": 1.83, "refractive_index_at_589_nm_by_polarisation": {"at 29° from b": 1.64, "at 33° from a": 1.82, "at 22° from c": 2.0}, "birefringence_at_long_wavelengths": 0.312, "birefringence_at_589_nm": 0.365, "abbe_number": 19, "onset_of_direct_absorption_at_1_per_μm_eV": 3.72, "onset_above_band_gap_eV": 0.06, "onset_of_direct_absorption_at_10_per_μm_eV": 3.75, "direct_absorption_at_589_nm_per_μm": 0, "efficiency_of_an_ideal_solar_cell_0.5_μm_thick_by_direct_absorption_percent": 0.5}, "structure": {"cell": {"a": 6.835, "b": 9.739, "c": 10.838, "alpha": 88.02, "beta": 85.48, "gamma": 86.29}, "sites": [["C", "2i", -0.0112, 0.3078, 0.154], ["C", "2i", -0.014, 0.4436, 0.1896], ["C", "2i", 0.0207, 0.2318, 0.9462], ["C", "2i", 0.0384, 0.8675, 0.3792], ["C", "2i", 0.0428, 0.1508, 0.7314], ["C", "2i", 0.0727, 0.805, 0.1641], ["C", "2i", 0.0847, 0.2043, 0.2227], ["C", "2i", 0.076, 0.475, 0.2947], ["C", "2i", 0.1765, 0.2371, 0.3266], ["C", "2i", 0.173, 0.373, 0.3646], ["C", "2i", 0.2406, 0.8385, 0.3835], ["C", "2i", 0.2771, 0.7786, 0.1695], ["C", "2i", 0.2772, 0.4104, 0.474], ["C", "2i", 0.3169, 0.7466, 0.9454], ["C", "2i", 0.352, 0.891, 0.8915], ["C", "2i", 0.3612, 0.7955, 0.2821], ["C", "2i", 0.4307, 0.6378, 0.8663], ["H", "2i", 0.0505, 0.0988, 0.5395], ["H", "2i", 0.0871, 0.4761, 0.8648], ["H", "2i", 0.0892, 0.0987, 0.1936], ["H", "2i", 0.0719, 0.5809, 0.3229], ["H", "2i", 0.1994, 0.1319, 0.7387], ["H", "2i", 0.2287, 0.5137, 0.5042], ["H", "2i", 0.2545, 0.156, 0.3779], ["H", "2i", 0.252, 0.3382, 0.5521], ["H", "2i", 0.2775, 0.9702, 0.9502], ["H", "2i", 0.2976, 0.9026, 0.7994], ["H", "2i", 0.3974, 0.6498, 0.7697], ["H", "2i", 0.3988, 0.5347, 0.9011], ["H", "2i", 0.4359, 0.4078, 0.4509], ["H", "2i", 0.4127, 0.3495, 0.1286], ["H", "2i", 0.5097, 0.9058, 0.8835], ["H", "2i", 0.517, 0.7717, 0.2888], ["H", "2i", 0.4651, 0.27, 0.9302], ["O", "2i", 0.2019, 0.2325, 0.9471], ["N", "2i", 0.1017, 0.7252, 0.9552], ["N", "2i", 0.3861, 0.729, 0.0692], ["Cl", "2i", 0.3423, 0.8574, 0.5236]], "relaxed_in": "r²SCAN+rVV10", "starting_structure": "a measured one from the Crystallography Open Database"}, "ground_state": {"method": "r²SCAN+rVV10", "program": "dft", "energy_above_hull_meV_per_atom": 184, "magnetic_order": "none"}, "notes_on_the_results": {"notes": ["Every transition is moved up by 0.76 eV, which makes the least direct gap 3.72 eV, as in HSE06. The band gap in HSE06 is 3.66 eV, and without phonons nothing is absorbed between the two.", "The transition across r²SCAN+rVV10's least direct gap, at the zone-boundary point k = (0.5, 0.5, 0), is forbidden or nearly so: its Kane energy 2|p|²/m is under 0.01 eV. The first transition at that point whose mean Kane energy is 1 eV or more lies 1.06 eV higher. But absorption is strong just above that gap, so the transition across the least direct gap doesn't describe the edge.", "Some polarisation reaches 1 per μm at 3.72 eV, but from 3.99 to 4.46 eV none does, and only at 4.56 eV do they all. The first polarisation lies at 39° from a and the last at 50° from a, 36° apart. In between, the strongest absorption falls back to 0.00 per μm, at 4.10 eV.", "Up to 11 eV, the mean ε₂, smoothed by 0.1 eV, has 5 peaks, of which the lowest in energy and the most prominent are 1.8 at 3.8 eV, 4.3 at 5.1 eV, 5.0 at 6.2 eV and 0.93 at 7.6 eV.", "A weaker band lies below the main absorption, and the onset at 1 per μm may be either's.", "The remaining notes are on the crystal's structure and ground state.", "Its volume ends 7% smaller than in the measured structure from which it began. The calculation leaves out thermal and zero-point expansion."]}, "run_times": {"this_property": ["HSE06 single point with band energies (76 atoms, 12 k-points, bands at 4 k-points): 47 s on 32 vCPUs (Intel Xeon).", "r²SCAN+rVV10 single point with independent-particle optics (76 atoms, 24 k-points, 12-point k-mesh for the optics, 286 bands, k·p interpolation between the k-points): 58 s on 16 vCPUs (Intel Xeon).", "r²SCAN+rVV10 single point with independent-particle optics (76 atoms, 24 k-points, 1 k-point for the optics, 105 empty bands): 51 s on 16 vCPUs (Intel Xeon).", "Together these used 54 vCPU-minutes."]}}